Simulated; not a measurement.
{"formula": "PuNF", "space_group": "R-3m", "property": "relaxed structure and formation energy", "method": {"name": "r²SCAN", "program": "dft", "known_error": "On compounds of Pa to Cm in our tests, with or without rVV10, it missed over 50 measured formation enthalpies by 0.07 to 0.08 eV per atom and 147 volumes by 2.2% on average."}, "notes": ["A learned potential took the relaxation's first steps, and DFT finished it. No distortion of lower symmetry was looked for, except any that an order of spins or orbitals brings, so the crystal may be unstable against one.", "In our tests the cohesive energies of Th to Cm missed by up to 1 eV per atom.", "The density takes Pu's mass number as 244.", "The formation energy is relative to distorted δ-Pu (not its usual form, antiferromagnetic in r²SCAN, unlike the real metal), N₂ molecules and F₂ molecules.", "A partly filled 5f shell has several states in r²SCAN, and a calculation can end in one that is up to 0.1 eV per atom above the lowest, with another gap and another ranking of the magnetic orders.", "The moments on plutonium are the spins alone, without the orbital moment, which opposes the spin and is usually as large or larger. The real moments on plutonium, and their order, may be quite different, or they may vanish.", "Plutonium has no stable isotope, so this crystal is radioactive.", "r²SCAN can choose the wrong magnetic order, or give one to a crystal that really has none."], "caution": "Some of these results are doubtful; see the notes after them.", "values": {"formation_energy_eV_per_atom": -2.638, "cohesive_energy_eV_per_atom": 5.61, "band_gap_eV": 0.54, "gap_is_direct": false, "least_direct_gap_eV": 0.62, "density_g_per_cm3": 10.87, "volume_Å3_per_atom": 14.11, "magnetic_order": "ferromagnetic", "kind_of_order_is_decided_in_this_method": false, "net_moment_μB_per_formula_unit": 4.0, "dimensions_of_bonding": 3, "is_polar": false, "nearest_neighbours_Å": {"Pu–N": 2.23, "Pu–F": 2.51}, "neighbours": {"Pu": "4 N (1 at 2.23 and 3 at 2.31 Å) and 4 F (3 at 2.51 and 1 at 2.58 Å) [PuN₄F₄ cube]", "N": "4 Pu (1 at 2.23 and 3 at 2.31 Å)", "F": "4 Pu (3 at 2.51 and 1 at 2.58 Å)"}, "shortest_distances_of_other_pairs_Å": {"Pu–Pu": 3.58}}, "structure": {"cell": {"a": 3.874, "c": 19.541}, "sites": [["Pu", "6c", 0, 0, 0.2382], ["N", "6c", 0, 0, 0.1244], ["F", "6c", 0, 0, 0.3702]], "relaxed_in": "r²SCAN", "before_relaxation": {"source": "a calculated one from the Open Quantum Materials Database", "left_out_as_compressed": true, "compared_with": "the relaxed cell, which is over 3% larger"}}, "notes_on_the_results": {"notes": ["Through its 4 N and 4 F, Pu shares edges with 12 Pu.", "No energy above the hull was calculated in this method.", "The magnetic order is undecided, since the lowest states are too close to rank with confidence.", "An order of the f orbitals strains the crystal by up to 0.5% and shifts atoms by up to 0.05 Å, which is averaged out in the structure that is given. Before that averaging, half of Pu has 4 N (1 at 2.22, 1 at 2.26 and 2 at 2.33 Å) and half has 4 N (1 at 2.23 and 3 at 2.31 Å).", "The band gap is indirect, from a point near k = (0.14, 0.43, 1) to the zone-boundary point k = (0, 0.5, 1). Both edges of the gap belong to the majority spin. The least direct gap within one spin lies at the zone-boundary point k = (0.5, 0, 0.5). r²SCAN puts the filled 5f levels of plutonium too high and the empty ones too low, so the real gap may be much wider than r²SCAN's, as it was by 1.5 to 2 eV in our tests of three dioxides. Here k is in the reciprocal axes of the conventional cell.", "The f electrons can settle in several states here, and a plain start needn't reach the lowest. So after a first relaxation and search of the magnetic orders, the DFT code searched for it, on coarse settings and with no symmetry imposed. The r²SCAN structure and order were then found again, starting from that search's orbitals, which may have less symmetry than the structure that is given. A lower state may still exist, as in a larger cell. Each search of the orbitals was also tried with a negligible U, of 10⁻⁶ eV, which can change where it ends. The crystal isn't compared with competing phases, since their orbitals weren't searched in that way. Even so, it lies at least about 16 meV per atom above another structure of this formula, one built by analogy with a form of PuOF. The ground state wasn't run with spin–orbit coupling, since such a run can't be started from chosen orbitals here."]}, "run_times": {"relaxation_and_ground_state": ["The learned potential PET-OMat, first guess at the structure, which DFT may not use (6 atoms): 12 s on 4 vCPUs (AMD EPYC).", "r²SCAN single point, 9 runs (spin-polarised): from 19 s (6 atoms, 108 k-points) to 6.1 min (12 atoms, 128 k-points) on 4 vCPUs (Intel Xeon), summing to 19 min.", "r²SCAN single point, 5 runs (12 atoms, spin-polarised): from 14 s (240 k-points) to 1.7 min (250 k-points, light settings) on 16 vCPUs, summing to 4.6 min.", "r²SCAN single point, 17 runs (spin-polarised): from 50 s (6 atoms, 96 k-points) to 3.9 min (12 atoms, 128 k-points, light settings) on 8 vCPUs (Intel Xeon), summing to 36 min.", "r²SCAN relaxation, 4 runs (spin-polarised): from 22 s (6 atoms, 500 k-points, 8 steps) to 3.0 min (12 atoms, 120 k-points, 8 steps) on 16 vCPUs, summing to 5.5 min.", "r²SCAN relaxation, 2 runs (6 atoms, spin-polarised): 3.7 min (240 k-points, 12 steps) and 5.9 min (500 k-points, 4 steps) on 8 vCPUs (Intel Xeon).", "r²SCAN relaxation, 2 runs (spin-polarised): 6.4 min (6 atoms, 480 k-points, 4 steps) and 9.3 min (12 atoms, 240 k-points, 2 steps) on 4 vCPUs (Intel Xeon).", "r²SCAN search for the lowest filling of the orbitals, 2 runs (6 atoms, 32 k-points, spin-polarised, light settings): 43 to 55 s each on 8 vCPUs (Intel Xeon).", "r²SCAN search for the lowest filling of the orbitals, 4 runs (spin-polarised, light settings): from 93 s (6 atoms, 36 k-points) to 6.4 min (12 atoms, 16 k-points) on 4 vCPUs (Intel Xeon), summing to 12 min.", "r²SCAN single point with band energies, 2 runs (6 atoms, 480 k-points, spin-polarised): 2.5 min (bands at 62 k-points) and 5.3 min (bands at 394 k-points) on 4 vCPUs (Intel Xeon).", "Together these used 13 vCPU-hours."]}}